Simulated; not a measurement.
{"formula": "Mg2NiF6", "space_group": "P4_2/mnm", "property": "phonon spectrum", "method": {"name": "harmonic phonons by finite displacements in r²SCAN+U", "program": "The DFT code for the forces and phonopy 4.13 for the interpolation, with our own scripts for the force constants and sums", "known_error": "In our tests of r²SCAN on magnetic insulators, mostly with a U, the highest optical frequency at Γ, without any longitudinal shift, was typically 1% from the measured one and at worst 35% (17 crystals), and the entropy, which lacks the spins' part, up to 22% too low (4)."}, "notes": ["The force constants are from frozen waves at 8 distinct wavevectors, on a superlattice that is at least 9 Å across.", "Its magnetic state has less symmetry than its space group, as has any distortion that comes with it, which can split modes, and where it makes two kinds of one named point, the softer is listed.", "The LO–TO splitting is from Born charges and ε∞ found by perturbation theory with PBEsol+U, on the crystal as relaxed in PBEsol+U, with a U of 6.2 eV on Ni, so the longitudinal modes and the highest frequency are less sure than the rest.", "The optical frequencies at Γ are without the shift of the longitudinal modes.", "On a superlattice under 10 Å across the displacements may be off by 5% or more, since it has few of the long waves on which they rest.", "The sums over the modes are given whether or not the crystal survives to each temperature, and leave out anharmonicity, thermal expansion and the spins' part.", "An instability between the calculated wavevectors could be missed, as could a weak one to a uniform strain.", "The Debye temperature is that of a Debye spectrum with the same mean frequency, and can lie far from the usual one, which rests on the sound waves.", "The dispersion's lines are in the reciprocal axes of the conventional cell, and run from Γ up to the wave that doubles the primitive cell. A point with * is interpolated, which is least sure for the lowest branches, and can make a real mode imaginary. At ζ = 0 the longitudinal modes have their shift for that direction. On a superlattice under 10 Å across, a low mode with * can be off by half or more, as one was in our test of HfVGe. The moments make some equivalent directions unlike. Each line is only one of those, and its indices don't say which.", "The remaining notes are on the crystal's structure and ground state.", "In our tests on five chlorides and bromides, the gap in r²SCAN with a U was up to 1.5 eV too narrow. We have tested no fluoride, whose gap may be several eV too narrow.", "r²SCAN+U can choose the wrong magnetic order, or give one to a crystal that really has none."], "structure": {"cell": {"a": 4.638, "c": 9.166}, "sites": [["Mg", "4e", 0, 0, 0.3331], ["Ni", "2a", 0, 0, 0], ["F", "4f", 0.3051, 0.3051, 0], ["F", "8j", 0.3019, 0.3019, 0.3315]], "relaxed_in": "r²SCAN+U (U = 2.4 eV on Ni)", "starting_structure": "a calculated one from the Alexandria database"}, "values": {"has_imaginary_modes": false, "highest_frequency_cm-1": 596, "optical_frequencies_at_gamma_cm-1": [77, 133, 133, 149, 149, 156, 163, 177, 203, 203, 204, 204, 231, 231, 243, 244, 258, 273, 273, 277, 285, 299, 299, 301, 317, 317, 359, 359, 364, 373, 373, 373, 380, 380, 408, 412, 414, 416, 424, 424, 427, 432, 444, 444, 459, 459, 495, 515, 525, 525, 576], "highest_longitudinal_frequency_at_gamma_cm-1": 596, "frequencies_at_zone_boundary_cm-1": {"Z": [68, 68, 70, 70, 106, 106, 132, 132, 192, 192, 202, 202, 210, 210, 220, 220, 227, 227, 231, 231, 239, 239, 277, 277, 316, 316, 323, 323, 346, 346, 358, 358, 362, 362, 389, 389, 401, 401, 414, 414, 421, 421, 429, 429, 449, 449, 455, 455, 504, 504, 521, 521, 588, 588], "M": [103, 103, 129, 129, 133, 133, 135, 135, 174, 174, 184, 184, 192, 192, 192, 192, 196, 196, 214, 214, 263, 263, 301, 301, 302, 302, 313, 313, 364, 364, 369, 369, 371, 371, 388, 388, 402, 402, 420, 420, 428, 428, 443, 443, 444, 444, 468, 468, 496, 496, 497, 497, 523, 523], "A": [111, 111, 119, 119, 128, 128, 174, 174, 184, 184, 185, 185, 186, 186, 191, 191, 197, 197, 209, 209, 243, 243, 263, 263, 323, 323, 328, 328, 339, 339, 370, 370, 389, 389, 391, 391, 419, 419, 420, 420, 429, 429, 434, 434, 452, 452, 454, 454, 490, 490, 504, 504, 521, 521], "X": [123, 123, 131, 131, 149, 149, 163, 163, 164, 164, 168, 168, 204, 204, 212, 212, 249, 249, 251, 251, 252, 252, 265, 265, 306, 306, 315, 315, 317, 317, 344, 344, 350, 350, 353, 353, 392, 392, 404, 404, 414, 414, 446, 446, 472, 472, 495, 495, 506, 506, 506, 506, 572, 572], "R": [129, 129, 136, 136, 146, 146, 159, 159, 166, 166, 195, 195, 202, 202, 213, 213, 236, 236, 237, 237, 252, 252, 264, 264, 291, 291, 325, 325, 326, 326, 333, 333, 338, 338, 370, 370, 395, 395, 413, 413, 431, 431, 437, 437, 460, 460, 478, 478, 502, 502, 533, 533, 564, 564]}, "dispersion_cm-1": {"(ζ, 0, 0)": {"ζ = 0": [0, 0, 0, 77, 133, 133, 149, 149, 156, 163, 177, 203, 203, 204, 204, 231, 243, 244, 256, 258, 273, 277, 285, 290, 299, 299, 301, 317, 317, 359, 359, 364, 373, 373, 380, 380, 380, 408, 412, 414, 416, 424, 425, 427, 432, 444, 444, 459, 495, 515, 525, 525, 576, 596], "ζ = 1/4*": [66, 87, 101, 115, 130, 139, 146, 158, 160, 161, 170, 193, 202, 215, 219, 224, 230, 234, 260, 263, 264, 267, 272, 283, 294, 303, 303, 310, 336, 344, 351, 352, 354, 360, 366, 374, 378, 390, 398, 412, 420, 424, 429, 437, 449, 453, 478, 480, 503, 511, 513, 536, 557, 590], "ζ = 1/2": [123, 123, 131, 131, 149, 149, 163, 163, 164, 164, 168, 168, 204, 204, 212, 212, 249, 249, 251, 251, 252, 252, 265, 265, 306, 306, 315, 315, 317, 317, 344, 344, 350, 350, 353, 353, 392, 392, 404, 404, 414, 414, 446, 446, 472, 472, 495, 495, 506, 506, 506, 506, 572, 572]}, "(ζ, ζ, 0)": {"ζ = 0": [0, 0, 0, 77, 133, 133, 149, 149, 156, 163, 177, 203, 203, 204, 204, 231, 243, 244, 256, 258, 273, 277, 285, 290, 299, 299, 301, 317, 317, 359, 359, 364, 373, 373, 380, 380, 380, 408, 412, 414, 416, 424, 425, 427, 432, 444, 444, 459, 495, 515, 525, 525, 576, 596], "ζ = 1/4*": [64, 89, 127, 132, 141, 144, 145, 161, 163, 163, 171, 195, 201, 204, 210, 219, 224, 227, 228, 242, 255, 258, 290, 299, 301, 302, 306, 312, 327, 337, 345, 346, 361, 364, 378, 384, 392, 394, 396, 411, 432, 434, 434, 445, 447, 462, 465, 486, 488, 498, 520, 525, 548, 574], "ζ = 1/2": [103, 103, 129, 129, 133, 133, 135, 135, 174, 174, 184, 184, 192, 192, 192, 192, 196, 196, 214, 214, 263, 263, 301, 301, 302, 302, 313, 313, 364, 364, 369, 369, 371, 371, 388, 388, 402, 402, 420, 420, 428, 428, 443, 443, 444, 444, 468, 468, 496, 496, 497, 497, 523, 523]}, "(0, 0, ζ)": {"ζ = 0": [0, 0, 0, 77, 133, 133, 149, 149, 156, 163, 177, 203, 203, 204, 204, 231, 231, 243, 244, 258, 273, 273, 277, 285, 299, 299, 303, 317, 317, 359, 359, 364, 373, 373, 380, 380, 384, 408, 412, 416, 424, 424, 427, 432, 444, 444, 459, 459, 492, 515, 525, 525, 576, 589], "ζ = 1/4*": [34, 34, 68, 86, 104, 104, 132, 176, 176, 178, 186, 197, 197, 214, 214, 217, 227, 227, 231, 255, 255, 267, 279, 283, 307, 307, 310, 324, 324, 356, 356, 369, 369, 369, 386, 386, 386, 407, 413, 415, 422, 422, 427, 431, 446, 446, 457, 457, 495, 516, 517, 525, 581, 589], "ζ = 1/2": [68, 68, 70, 70, 106, 106, 132, 132, 192, 192, 202, 202, 210, 210, 220, 220, 227, 227, 231, 231, 239, 239, 277, 277, 316, 316, 323, 323, 346, 346, 358, 358, 362, 362, 389, 389, 401, 401, 414, 414, 421, 421, 429, 429, 449, 449, 455, 455, 504, 504, 521, 521, 588, 588]}}, "density_of_states": {"bin_width_cm-1": 40, "percent_of_modes": [0, 1, 4, 10, 10, 11, 8, 7, 10, 10, 9, 9, 6, 3, 2]}, "mean_frequency_cm-1": 314, "mean_frequency_by_element_cm-1": {"Mg": 349, "Ni": 238, "F": 316}, "debye_temperature_of_the_mean_frequency_K": 603, "widest_gap_cm-1": 0, "zero_point_energy_meV_per_atom": 58.5, "vibrational_free_energy_meV_per_atom": {"50 K": 58, "100 K": 57, "200 K": 49, "298 K": 33, "600 K": -56, "1000 K": -229}, "vibrational_entropy_J_per_K_mol_atoms": {"50 K": 0.7, "100 K": 3.9, "200 K": 12.3, "298 K": 19.7, "600 K": 35.2, "1000 K": 47.6}, "isochoric_heat_capacity_J_per_K_mol_atoms": {"50 K": 2.1, "100 K": 7.8, "200 K": 16.5, "298 K": 20.3, "600 K": 23.6, "1000 K": 24.5}, "isochoric_specific_heat_at_298_K_J_per_g_K": 0.826, "mean_on_site_force_constant_N_per_m": {"Mg": 197, "Ni": 241, "F": 130}, "rms_displacement_along_one_axis_at_298_K_Å": {"Mg": 0.076, "Ni": 0.071, "F": 0.093}, "rms_displacement_along_one_axis_at_0_K_Å": {"Mg": 0.05, "Ni": 0.039, "F": 0.059}, "rms_displacement_by_axis_at_298_K_Å": {"Mg": {"c": 0.071, "perpendicular to c": 0.079}, "Ni": {"c": 0.067, "perpendicular to c": 0.073}, "F": {"c": 0.083, "perpendicular to c": 0.097}}}, "ground_state": {"method": "r²SCAN+U", "program": "dft", "energy_above_hull_meV_per_atom": 2, "magnetic_order": "antiferromagnetic"}, "notes_on_the_results": {"notes": ["The zone's boundary is listed only where a wave doubles the cell. The softest mode there has 49% of its kinetic energy on F, 28% on Ni and 22% on Mg, and moves the atoms mostly perpendicular to c.", "The spectrum has no gap wider than 6 cm⁻¹.", "The forces are those of its calculated antiferromagnetic order at 0 K."]}, "run_times": {"this_property": ["r²SCAN+U single point, 132 runs (spin-polarised): from 14 s (36 atoms, 32 k-points) to 73 s (72 atoms, 16 k-points) on 16 vCPUs (AMD EPYC), summing to 72 min.", "PBEsol+U single point (36 atoms, 24 k-points, spin-polarised): 30 s on 4 vCPUs (AMD EPYC).", "PBEsol+U single point (36 atoms, 90 k-points, spin-polarised): 19 s on 16 vCPUs (AMD EPYC).", "PBEsol+U relaxation (36 atoms, 24 k-points, spin-polarised, 5 steps): 23 s on 16 vCPUs (AMD EPYC).", "PBEsol+U single point with band energies, 2 runs (36 atoms, 90 k-points, spin-polarised): 37 s (bands at 30 k-points) and 58 s (bands at 54 k-points) on 16 vCPUs (AMD EPYC).", "PBEsol+U DFPT permittivity and Born charges with their ground state (36 atoms, 24 k-points, further k-points of its own for the field's response, spin-polarised): 47 s on 16 vCPUs (AMD EPYC).", "phonopy, phonon spectrum and thermal properties from given force constants (18 atoms): 7 s on 4 vCPUs (Intel Xeon).", "phonopy, phonon density of states from given force constants (18 atoms): 3 s on 4 vCPUs (Intel Xeon).", "phonopy, phonon dispersion from given force constants (18 atoms): 2 s on 4 vCPUs (Intel Xeon).", "Together these used 20 vCPU-hours."]}}